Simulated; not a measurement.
{"formula": "SbO(PO4)", "space_group": "Fddd", "property": "spin–orbit splittings at the band edges", "method": {"name": "r²SCAN with spin–orbit coupling", "program": "dft", "known_error": "In our tests on 11 semiconductors with no atom heavier than tellurium, r²SCAN's split-off energies were typically 5% under the measured ones (in Carrier and Wei, arXiv:cond-mat/0403409), while its gaps are usually too narrow, and its spin splittings have had only one test against measurement (Sakano et al., arXiv:1205.3005)."}, "notes": ["The bands, and so the gap, were made self-consistent with spin–orbit coupling, with no atom moved.", "The crystal has an inversion, which with time reversal keeps every level twofold, so no band's spins are split.", "The remaining notes are on the crystal's structure and ground state.", "The gap in r²SCAN is typically 20 to 30% too narrow, by our tests."], "caution": "The crystal's structure or ground state is in some doubt; see the notes after the results.", "structure": {"origin_choice": 2, "cell": {"a": 7.109, "b": 11.752, "c": 16.496}, "sites": [["Sb", "16c", 0, 0, 0], ["P", "16g", 0.125, 0.125, 0.4109], ["O", "16g", 0.125, 0.125, 0.0479], ["O", "32h", 0.0493, 0.3635, 0.0349], ["O", "32h", 0.1111, 0.0188, 0.3556]], "relaxed_in": "r²SCAN", "starting_structure": "a calculated one from the Materials Project"}, "values": {"r²SCAN_gap_without_the_coupling_eV": 3.35, "r²SCAN_gap_with_the_coupling_eV": 3.35, "valence_top_at": "Γ", "conduction_bottom_at": "Γ", "valence_spin_splitting_meV": 0, "valence_spin_splitting_coefficient_α_eV_Å": 0, "conduction_spin_splitting_meV": 0, "conduction_spin_splitting_coefficient_α_eV_Å": 0}, "ground_state": {"method": "r²SCAN", "program": "dft", "energy_above_hull_meV_per_atom": 45, "magnetic_order": "none"}, "notes_on_the_results": {"notes": ["Without the coupling, neither edge is a threefold level that lies clear of the other bands, so no split-off energy is given.", "The remaining notes are on the crystal's structure and ground state.", "The crystal's relaxation began in space group Fdd2 with 28 atoms in the primitive cell, and ended within 0.03 Å of the higher symmetry of space group Fddd.", "The crystal lies 45 meV per atom above another structure of this formula, a measured one (COD 1530584) in space group C2/c."]}, "run_times": {"this_property": ["r²SCAN+SOC single point with band energies (28 atoms, 32 k-points, with a search for the band edges over many further k-points): 26 s on 16 vCPUs (AMD EPYC)."]}}